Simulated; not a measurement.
{"material": "ZnO, as a (0001) film at +1% biaxial strain", "wanted": "its permittivity, stiffness and piezoelectric constants", "series": ["Wurtzites, in a cell of 48 formula units, as a film at +1% strain: the host changes", "ZnO, in a cell of 48 formula units, as a film: the strain changes"], "method": "Plane-wave PAW DFT in our DFT code, at 0 K, in a neutral periodic cell of 48 formula units, Zn48O48, with a smooth cutoff centred at 570 eV (510 in HSE06). Structures were searched with the learned potential PET-MAD, and relaxed on the forces of r²SCAN+rVV10. The film is a bulk cell with no surfaces, whose plane is held at this strain from the same composition's stress-free wurtzite phase (positive is tensile). Its height is free. Values in r²SCAN, PBEsol and LDA are each relaxed again in that functional, on its own lattice. Gaps are between the last filled and the first empty level on four k-points that include Γ, after a search for lower electronic states, and HSE06's are on the r²SCAN+rVV10 structures. Optical permittivities and Born charges are by perturbation theory, on k-points that our DFT code refines. The ions' harmonic response, the stiffness and the Berry phases are by finite differences on a shifted 2×2×2 k-mesh.", "definitions": "Permittivities are relative and at fixed strain, stiffnesses are at fixed field, and piezoelectric constants are the proper ones. All are those of one domain, with no part from moving walls, hopping defects or a change of phase. Axis 3 is c, from a cation to the anion that it bonds along c, and the tensors are averaged about it. d33f = e33/C33 and e31f = e31 − e33·C13/C33 are a clamped film's, kt² = e33²/(e33² + ε₀·ε33·C33), and the sound speed is the longitudinal one at open circuit. Stiffnesses are the slopes of the stress in the strained state, and C13 is that of σ3. The effective polar frequency is that at which one vibration with all the Born charges' strength would give the ions' part of the permittivity. The shifts are means along axis 3, for a field or a strain along it, and linearity is tested only there. Coordinations are Hoppe's effective ones.", "known_errors": ["Mean errors of r²SCAN+rVV10 against measurements at room temperature, with marks that were set beforehand: undoped wurtzites' stiffness, 5% on 15 values (mark 10%); undoped wurtzites' piezoelectric constants, 17% on 6 values (mark 20%); undoped wurtzites' static permittivity, 8% on 5 values (mark 15%); d33 in wurtzite alloys other than AlScN, 57% on 4 values (mark 30%), which misses; their gain in d33, 37% on 6 changes with doping (mark 50%); wurtzites' optical permittivity, 12% on 11 values (mark 10%) and 37% on 5 changes with doping (mark 50%), which misses.", "For ZnO and its alloys alone, the sizes were off by these amounts: static permittivity +12 to +18% (2 values); constants e +9 to +43% (3 values); constants d +71 to +122% (2 values); stiffness −19 to +14% (5 values); optical permittivity +13 to +20% (7 values).", "Most alloys' measured values are films' or resonators', and laboratories differ by up to about half, so that error may not all be the method's. Strained films, GaN's piezoelectric constants and hosts other than AlN, GaN and ZnO weren't checked against measurements.", "Against denser k-meshes, in three alloys, the semilocal permittivities, stiffnesses and e33 moved by 0.2% at most, and the shears' e by under 2%.", "In 8 polar cells VASP, along our DFT code's patterns of shifts, differed on average by 12.6% in the ions' part of ε33, 1.2% in e33 and 0.3% in C33.", "In 12 nitride alloys, the standard deviation between two or three quasi-random arrangements was 0 to 8% in e33, 1 to 12% in d33f and 0 to 5% in ε33."], "phases": {"wurtzite": {"static_permittivity_33": {"r²SCAN+rVV10": 9.77, "r²SCAN": 9.89, "PBEsol": 11.1, "LDA": 10.34}, "static_permittivity_11": {"r²SCAN+rVV10": 8.9, "r²SCAN": 9.0, "PBEsol": 10.23, "LDA": 9.56}, "optical_permittivity_33": {"r²SCAN+rVV10": 4.42, "r²SCAN": 4.38, "PBEsol": 5.29, "LDA": 5.08}, "optical_permittivity_11": {"r²SCAN+rVV10": 4.41, "r²SCAN": 4.36, "PBEsol": 5.29, "LDA": 5.08}, "e33_C_per_m2": {"r²SCAN+rVV10": 1.47, "r²SCAN": 1.4, "PBEsol": 1.37, "LDA": 1.44}, "e31_C_per_m2": {"r²SCAN+rVV10": -0.6, "r²SCAN": -0.56, "PBEsol": -0.56, "LDA": -0.6}, "e15_C_per_m2": {"r²SCAN+rVV10": -0.49, "r²SCAN": -0.46, "PBEsol": -0.46, "LDA": -0.5}, "d33f_pm_per_V": {"r²SCAN+rVV10": 7.26, "r²SCAN": 6.98, "PBEsol": 6.96, "LDA": 6.64}, "e31f_C_per_m2": {"r²SCAN+rVV10": -1.42, "r²SCAN": -1.32, "PBEsol": -1.29, "LDA": -1.39}, "thickness_coupling_kt2_percent": {"r²SCAN+rVV10": 11.0, "r²SCAN": 10.1, "PBEsol": 8.9, "LDA": 9.5}, "C33_GPa": {"r²SCAN+rVV10": 202, "r²SCAN": 201, "PBEsol": 198, "LDA": 218}, "C11_GPa": {"r²SCAN+rVV10": 209, "r²SCAN": 207, "PBEsol": 200, "LDA": 219}, "C12_GPa": {"r²SCAN+rVV10": 129, "r²SCAN": 124, "PBEsol": 119, "LDA": 134}, "C13_GPa": {"r²SCAN+rVV10": 114, "r²SCAN": 109, "PBEsol": 105, "LDA": 119}, "C44_GPa": {"r²SCAN+rVV10": 39, "r²SCAN": 40, "PBEsol": 38, "LDA": 40}, "sound_speed_along_c_km_per_s": {"r²SCAN+rVV10": 6.3, "r²SCAN": 6.28, "PBEsol": 6.18, "LDA": 6.38}, "gap_eV": {"r²SCAN+rVV10": 1.22, "r²SCAN": 1.27, "PBEsol": 0.73, "LDA": 0.82, "HSE06": 2.57}, "lattice_constants_A": {"r²SCAN+rVV10": [3.258, 5.141], "r²SCAN": [3.268, 5.157], "PBEsol": [3.261, 5.161], "LDA": [3.219, 5.099]}, "what_explains_them_in_r²SCAN+rVV10": {"c_over_a": 1.578, "mean_u": 0.3851, "least_and_most_buckling_of_a_column_A": [0.59, 0.59], "volume_per_cation_site_A3": 23.63, "density_g_per_cm3": 5.72, "by_element": {"Zn": {"coordination": 4.0, "bond_A": 1.973, "bader_charge_e": 1.29, "born_charge_11_33_e": [2.1, 2.13], "shift_against_O_pm_per_MV_per_cm": 0.33, "shift_against_O_pm_per_percent_of_strain": 1.47}, "O": {"coordination": 4.0, "bond_A": 1.973, "bader_charge_e": -1.29, "born_charge_11_33_e": [-2.1, -2.13]}}, "mean_stress_in_the_plane_GPa": 2.2, "effective_polar_frequency_11_33_per_cm": [399, 370], "ions'_part_of_the_permittivity_33": {"linear": 5.35, "between fields of ±1 MV/cm": 5.35}, "with_the_ions_clamped": {"e33_C_per_m2": -0.66, "C33_GPa": 297}, "ions'_part_of_e33_C_per_m2": {"linear": 2.12, "between strains of ±0.5%": 2.12}}}}, "changes": {"from": "ZnO, as a (0001) film at 0% biaxial strain", "the wurtzite phase's static permittivity along c": {"r²SCAN+rVV10": 0.25, "r²SCAN": 0.24, "PBEsol": 0.23, "LDA": 0.23, "methods_agree_on_the_sign": "yes"}, "the wurtzite phase's e33, in C/m²": {"r²SCAN+rVV10": 0.14, "r²SCAN": 0.14, "PBEsol": 0.13, "LDA": 0.12, "methods_agree_on_the_sign": "yes"}, "the wurtzite phase's d33 with its plane clamped, in pm/V": {"r²SCAN+rVV10": 1.31, "r²SCAN": 1.28, "PBEsol": 1.22, "LDA": 1.12, "methods_agree_on_the_sign": "yes"}, "the wurtzite phase's thickness coupling kt², in %": {"r²SCAN+rVV10": 2.4, "r²SCAN": 2.3, "PBEsol": 2.0, "LDA": 2.0, "methods_agree_on_the_sign": "yes"}, "the wurtzite phase's C33, in GPa": {"r²SCAN+rVV10": -21, "r²SCAN": -20, "PBEsol": -19, "LDA": -21, "methods_agree_on_the_sign": "yes"}}, "r²SCAN+rVV10_structure_of_the_wurtzite_phase": {"cell_A": [[9.773, 0.0, 0.0], [0.0, 11.285, 0.0], [0.0, 0.0, 10.282]], "fractional_positions": {"Zn": "0.0000 0.0000 0.0000; 0.1667 0.2500 0.0000; 0.0000 0.1667 0.2500; 0.1667 0.4167 0.2500; 0.0000 0.0000 0.5000; 0.1667 0.2500 0.5000; 0.0000 0.1667 0.7500; 0.1667 0.4167 0.7500; 0.0000 0.5000 0.0000; 0.1667 0.7500 0.0000; 0.0000 0.6667 0.2500; 0.1667 0.9167 0.2500; 0.0000 0.5000 0.5000; 0.1667 0.7500 0.5000; 0.0000 0.6667 0.7500; 0.1667 0.9167 0.7500; 0.3333 0.0000 0.0000; 0.5000 0.2500 0.0000; 0.3333 0.1667 0.2500; 0.5000 0.4167 0.2500; 0.3333 0.0000 0.5000; 0.5000 0.2500 0.5000; 0.3333 0.1667 0.7500; 0.5000 0.4167 0.7500; 0.3333 0.5000 0.0000; 0.5000 0.7500 0.0000; 0.3333 0.6667 0.2500; 0.5000 0.9167 0.2500; 0.3333 0.5000 0.5000; 0.5000 0.7500 0.5000; 0.3333 0.6667 0.7500; 0.5000 0.9167 0.7500; 0.6667 0.0000 0.0000; 0.8333 0.2500 0.0000; 0.6667 0.1667 0.2500; 0.8333 0.4167 0.2500; 0.6667 0.0000 0.5000; 0.8333 0.2500 0.5000; 0.6667 0.1667 0.7500; 0.8333 0.4167 0.7500; 0.6667 0.5000 0.0000; 0.8333 0.7500 0.0000; 0.6667 0.6667 0.2500; 0.8333 0.9167 0.2500; 0.6667 0.5000 0.5000; 0.8333 0.7500 0.5000; 0.6667 0.6667 0.7500; 0.8333 0.9167 0.7500", "O": "0.0000 0.0000 0.1925; 0.1667 0.2500 0.1925; 0.0000 0.1667 0.4425; 0.1667 0.4167 0.4425; 0.0000 0.0000 0.6925; 0.1667 0.2500 0.6925; 0.0000 0.1667 0.9425; 0.1667 0.4167 0.9425; 0.0000 0.5000 0.1925; 0.1667 0.7500 0.1925; 0.0000 0.6667 0.4425; 0.1667 0.9167 0.4425; 0.0000 0.5000 0.6925; 0.1667 0.7500 0.6925; 0.0000 0.6667 0.9425; 0.1667 0.9167 0.9425; 0.3333 0.0000 0.1925; 0.5000 0.2500 0.1925; 0.3333 0.1667 0.4425; 0.5000 0.4167 0.4425; 0.3333 0.0000 0.6925; 0.5000 0.2500 0.6925; 0.3333 0.1667 0.9425; 0.5000 0.4167 0.9425; 0.3333 0.5000 0.1925; 0.5000 0.7500 0.1925; 0.3333 0.6667 0.4425; 0.5000 0.9167 0.4425; 0.3333 0.5000 0.6925; 0.5000 0.7500 0.6925; 0.3333 0.6667 0.9425; 0.5000 0.9167 0.9425; 0.6667 0.0000 0.1925; 0.8333 0.2500 0.1925; 0.6667 0.1667 0.4425; 0.8333 0.4167 0.4425; 0.6667 0.0000 0.6925; 0.8333 0.2500 0.6925; 0.6667 0.1667 0.9425; 0.8333 0.4167 0.9425; 0.6667 0.5000 0.1925; 0.8333 0.7500 0.1925; 0.6667 0.6667 0.4425; 0.8333 0.9167 0.4425; 0.6667 0.5000 0.6925; 0.8333 0.7500 0.6925; 0.6667 0.6667 0.9425; 0.8333 0.9167 0.9425"}}, "run_times": ["one phase's search with PET-MAD, and its r²SCAN+rVV10 relaxations in our DFT code (96 atoms): 60 s on 4 vCPUs (AMD EPYC).", "one phase's r²SCAN+rVV10 relaxations in our DFT code as a clamped film, with starts and steps from PET-MAD (96 atoms): 59 s on 4 vCPUs (AMD EPYC).", "r²SCAN+rVV10 relaxations and responses to fields and strains, for 1 phase, in our DFT code (96 atoms): 87 s on one H200.", "the phases relaxed again in r²SCAN, in our DFT code, with steps from PET-MAD (96 atoms): 67 s on 4 vCPUs (AMD EPYC).", "r²SCAN relaxations and responses to fields and strains, for 1 phase, in our DFT code (96 atoms): 63 s on one H200.", "the phases relaxed again in PBEsol, in our DFT code, with steps from PET-MAD (96 atoms): 84 s on 4 vCPUs (AMD EPYC).", "PBEsol relaxations and responses to fields and strains, for 1 phase, in our DFT code (96 atoms): 61 s on one H200.", "the phases relaxed again in LDA, in our DFT code, with steps from PET-MAD (96 atoms): 101 s on 4 vCPUs (AMD EPYC).", "LDA relaxations and responses to fields and strains, for 1 phase, in our DFT code (96 atoms): 55 s on one H200.", "HSE06 single points in our DFT code, with a search for lower electronic states (96 atoms): 13 s on one H200."]}